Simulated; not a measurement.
{"series": "Decomposition of Al(CH3CH(CH3)O)(L)2 in the gas", "what_changes": "the ligand L", "about": "These values are gathered from the members' own records, and the series may have further members that aren't given here. A pair of members is compared in the methods that have both. The methods disagree on it if two put it in opposite orders, each by more than any stated margin, and it's otherwise too close to tell if one is within that margin. Signs are counted likewise. A percentage is null where the mean size is within the margin. Agreement between methods doesn't show that they're right.", "quantities": [{"quantity": "log10 of the forward rate per second of the first step of decomposition, or of a ceiling on it, at 300 °C", "methods_and_checks": ["Single points in Gaussian bases in the DFT code, on PBE0-D3(BJ) structures, for the single steps that a search with the learned potential OrbMol-v2 found likeliest. Saddles have transition-state theory's rates, and bonds that break without one a ceiling, from rejoining at every collision. The rates are for 10 Pa of the vapour in 100 Pa of N2, and are forward ones alone, so less is lost where the products rejoin. Surfaces, chains and routes of several steps aren't counted, and can be far faster. Against 5 measured rates of silanes' and aluminium alkyls' eliminations at high pressure, the rates were off by a mean factor of 18.1 in ωB97M-V, 19.8 in PBE0-D3(BJ) and 86.0 in r²SCAN-D4. As free-energy barriers, in ωB97M-V, 8 differences between them of over 0.2 eV (0.68 on average) were 29% off, and 100% had the right sign. So ωB97M-V missed our pass mark (tenfold, with differences under 50% off and 85% right in sign). No transition metal's rate was checked, nor the slowing at low pressure."], "members": [{"member": "Al(CH3CH(CH3)O)(C2H5)2", "note": "In ωB97M-V at 300 °C the fastest is Al(CH3CH(CH3)O)(C2H5)2 → AlH(CH3CH(CH3)O)(C2H5) + C2H4, which has the rate of its saddle. It's for single molecules, with no oligomer counted.", "ωB97M-V": -1.2, "PBE0-D3(BJ)": -0.6, "r²SCAN-D4": 0.6, "ωB97M(2)": -1.7, "CCSD(T)": -1.5}, {"member": "Al(CH3CH(CH3)O)(CH3)2", "note": "In ωB97M-V at 300 °C the fastest is Al(CH3CH(CH3)O)(CH3)2 → AlH(CH3)2 + CH3C(CH3)O, which has the rate of its saddle. It's for single molecules, with no oligomer counted.", "ωB97M-V": 0.6, "PBE0-D3(BJ)": 0.8, "r²SCAN-D4": 1.6, "ωB97M(2)": 0.2, "CCSD(T)": -0.2}, {"member": "Al(CH3CH(CH3)O)(N(CH3)2)2", "note": "In ωB97M-V at 300 °C the fastest is Al(CH3CH(CH3)O)(N(CH3)2)2 → AlH(N(CH3)2)2 + CH3C(CH3)O, which has the rate of its saddle. It's for single molecules, with no oligomer counted.", "ωB97M-V": -0.6, "PBE0-D3(BJ)": -0.2, "r²SCAN-D4": 0.6, "ωB97M(2)": -1.0, "CCSD(T)": -1.5}, {"member": "Al(CH3CH(CH3)O)Cl2", "note": "In ωB97M-V at 300 °C the fastest is Al(CH3CH(CH3)O)Cl2 → AlHCl2 + CH3C(CH3)O, which has the rate of its saddle. It's for single molecules, with no oligomer counted.", "ωB97M-V": 2.0, "PBE0-D3(BJ)": 2.1, "r²SCAN-D4": 2.5, "ωB97M(2)": 1.7, "CCSD(T)": 1.3}, {"member": "Al(CH3CH(CH3)O)I2", "note": "In ωB97M-V at 300 °C the fastest is Al(CH3CH(CH3)O)I2 → AlHI2 + CH3C(CH3)O, which has the rate of its saddle. It's for single molecules, with no oligomer counted.", "ωB97M-V": 1.8, "PBE0-D3(BJ)": 2.0, "r²SCAN-D4": 2.1, "ωB97M(2)": 1.4, "CCSD(T)": 0.9}, {"member": "AlH2(CH3CH(CH3)O)", "note": "In ωB97M-V at 300 °C the fastest is AlH2(CH3CH(CH3)O) → AlH3 + CH3C(CH3)O, which has only a ceiling. It's for single molecules, with no oligomer counted.", "ωB97M-V": 0.8, "PBE0-D3(BJ)": 0.7, "r²SCAN-D4": 0.9, "ωB97M(2)": 0.7, "CCSD(T)": 0.4}], "agreement": {"margin": 0.5, "all methods": {"on_each_member's_sign": {"agree": 2, "disagree": 2, "too_close_to_tell": 2}, "on_each_pair's_order": {"agree": 8, "disagree": 1, "too_close_to_tell": 6}}, "PBE0-D3(BJ) against ωB97M-V": {"on_each_member's_sign": {"agree": 5, "disagree": 0, "too_close_to_tell": 1}, "on_each_pair's_order": {"agree": 12, "disagree": 0, "too_close_to_tell": 3}, "mean_difference": 0.233, "mean_absolute_difference_as_percent_of_the_mean_size": 22.9, "mean_absolute_difference_in_changes_between_members_as_percent_of_their_mean_size": 18.8}, "r²SCAN-D4 against ωB97M-V": {"on_each_member's_sign": {"agree": 4, "disagree": 2}, "on_each_pair's_order": {"agree": 9, "disagree": 0, "too_close_to_tell": 6}, "mean_difference": 0.817, "mean_absolute_difference_as_percent_of_the_mean_size": 70.0, "mean_absolute_difference_in_changes_between_members_as_percent_of_their_mean_size": 50.0}, "ωB97M(2) against ωB97M-V": {"on_each_member's_sign": {"agree": 5, "disagree": 0, "too_close_to_tell": 1}, "on_each_pair's_order": {"agree": 13, "disagree": 0, "too_close_to_tell": 2}, "mean_difference": -0.35, "mean_absolute_difference_as_percent_of_the_mean_size": 30.0, "mean_absolute_difference_in_changes_between_members_as_percent_of_their_mean_size": 9.8}, "CCSD(T) against ωB97M-V": {"on_each_member's_sign": {"agree": 4, "disagree": 0, "too_close_to_tell": 2}, "on_each_pair's_order": {"agree": 11, "disagree": 0, "too_close_to_tell": 4}, "mean_difference": -0.667, "mean_absolute_difference_as_percent_of_the_mean_size": 57.1, "mean_absolute_difference_in_changes_between_members_as_percent_of_their_mean_size": 19.7}}}]}